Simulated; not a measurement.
{"formula": "BaIrSbO6", "space_group": "P312", "property": "band gap", "method": {"name": "HSE06, without phonons or spin–orbit coupling", "program": "dft", "known_error": "In our one test on a magnet of a 4d or 5d metal HSE06's gap was about 2 eV wider than the measured one, and in 44 magnetic insulators of 3d metals it missed by 0.7 eV on average."}, "notes": ["Whether the gap is direct is judged in the zone of the magnetic cell, which is twice as large as the crystal's primitive cell and folds its bands.", "HSE06 with spin–orbit coupling isn't set up here for magnets.", "Spin–orbit coupling, which is left out, may change this gap.", "The remaining notes are on the crystal's structure and ground state.", "The ground state's two gaps alone don't show whether spin–orbit coupling has inverted the bands.", "The magnetic orders were compared without spin–orbit coupling, which is strong on Ir, and can change which is lowest.", "r²SCAN can choose the wrong magnetic order, or give one to a crystal that really has none."], "caution": "Some of these results are doubtful; see the notes after them.", "structure": {"cell": {"a": 5.304, "c": 5.761}, "sites": [["Ba", "1a", 0, 0, 0], ["Ir", "1d", "1/3", "2/3", 0.5], ["Sb", "1f", "2/3", "1/3", 0.5], ["O", "6l", 0.0047, 0.3886, 0.3073]], "relaxed_in": "r²SCAN", "starting_structure": "a calculated one from the Alexandria database"}, "values": {"band_gap_eV": 1.65, "gap_type": "indirect", "least_direct_gap_eV": 1.77, "band_gap_with_spin_orbit_eV": null}, "ground_state": {"method": "r²SCAN", "program": "dft", "energy_above_hull_meV_per_atom": 39, "band_gap_eV": 0.47, "band_gap_with_spin_orbit_eV": 0.21, "magnetic_order": "antiferromagnetic"}, "notes_on_the_results": {"notes": ["HSE06 can hold up moments and open a false gap in a compound of a 4d or 5d metal that is really a metal, as many ruthenates and molybdates are.", "The remaining notes are on the crystal's structure and ground state.", "By the formula's charges, its Ir has four 5d electrons, and in an octahedron spin–orbit coupling usually leaves such an ion with no moment (J = 0). So the real crystal may well have no moments on Ir, and no order of them. In our tests K₂OsBr₆ and Ba₂YIrO₆ kept their moments even with the coupling, though both are really non-magnetic (Warzanowski et al., doi:10.1103/PhysRevB.108.125120, 2023; and Hammerath et al., arXiv:1707.06027, 2017)."]}, "run_times": {"this_property": ["HSE06 single point with band energies (18 atoms, 32 k-points, bands at 3 k-points, spin-polarised): 72 s on 16 vCPUs (AMD EPYC)."]}}